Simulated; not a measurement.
{"formula": "Cr3TeBr7", "space_group": "P3m1", "property": "magnetic ground state among collinear orders", "method": {"name": "r²SCAN+U+rVV10 (U = 1 eV on Cr)", "program": "dft", "known_error": "On oxides and halides with a U in our tests, it told rightly whether a magnet has a net moment or is an antiferromagnet in 158 of 184, missed measured ordered moments by 0.3 μB on average, and gave an order to 10 of 11 that really have none. Its competing phases and elements may have used any of our builds. Put on one zero, their energies agreed within 0.13 meV per atom in nine of ten, but about one magnetic run in fifty ended in another state."}, "notes": ["The moments are spins alone, and a site's is that within a sphere whose radius is about 0.4 of its atom's shortest bond.", "A label such as Br2 counts that element's sites, in the structure's order.", "The values with spin–orbit coupling rest on a further run, with no atom moved and the spins started along c. All the others leave it out.", "In our tests on five chlorides and bromides, the gap in r²SCAN with a U was up to 1.5 eV too narrow.", "With spin–orbit coupling a gap in r²SCAN+U+rVV10 is usually too narrow, so it needn't be nearer the real one than the gap without."], "caution": "Some of these results are doubtful; see the notes after them.", "values": {"magnetic_order": "antiferromagnetic", "kind_of_order_is_decided_in_this_method": true, "net_moment_μB_per_formula_unit": 0.0, "site_moments_μB": {"Cr": [3.06, -3.06], "Te": [0.32, -0.32], "Br2": [0.06, -0.06, 0.0], "Br3": [0.07, -0.07]}, "with_spin_orbit": {"sizes_of_spin_moments_μB": {"Cr": 3.06, "Te": 0.32}}, "without_it_on_the_same_k_points": {"sizes_of_spin_moments_μB": {"Cr": 3.06, "Te": 0.32}}, "list_of_orders": [{"order": "the ground state's order (spins opposed in 2/3 of the Cr–Cr pairs at 3.70 Å, none at 3.73 Å and none at 6.18 Å)", "energy_meV_per_magnetic_atom": -0.9}, {"order": "parallel spins", "energy_meV_per_magnetic_atom": 0}, {"order": "spins opposed in 2/3 of the Cr–Cr pairs at 3.70 Å, none at 3.73 Å and all at 6.18 Å", "energy_meV_per_magnetic_atom": 2.4}, {"order": "spins opposed in none of the Cr–Cr pairs at 3.70 Å, none at 3.73 Å and all at 6.18 Å", "energy_meV_per_magnetic_atom": 3.7}]}, "structure": {"cell": {"a": 7.404, "c": 6.201}, "sites": [["Cr", "3d", 0.1677, 0.8323, 0], ["Te", "1a", 0, 0, 0.2597], ["Br", "1b", "1/3", "2/3", 0.7473], ["Br", "3d", 0.4941, 0.5059, 0.2276], ["Br", "3d", 0.8386, 0.1614, 0.7757]], "relaxed_in": "r²SCAN+U+rVV10 (U = 1 eV on Cr)", "starting_structure": "a calculated one, made by putting other elements into a structure from the Materials Project or the Crystallography Open Database and relaxing it with the learned potential PET-OMat"}, "ground_state": {"method": "r²SCAN+U+rVV10", "program": "dft", "energy_above_hull_meV_per_atom": 9}, "notes_on_the_results": {"notes": ["By their coarse meshes of k-points, the list's energies can be several meV off.", "Spins are opposed in 2/3 of the Cr–Cr pairs at 3.68 Å and in none at 3.73 Å. The spins form (100) layers 3.2 Å apart, two up and two down.", "This is the lowest state found from 14 collinear starts. The list's distances and energies, per Cr, are from rougher runs with fewer k-points, on the structure relaxed from parallel spins. With the two compared states relaxed and with the full k-points, this state lies 1.9 meV per Cr below parallel spins. The list leaves out further states, from +42 up.", "In its magnetic order, a distortion strains the crystal by up to 0.3% and shifts atoms by up to 0.01 Å, which is averaged out in the structure that is given."]}}